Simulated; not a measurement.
{"formula": "MoTe2", "space_group": "P-6m2", "property": "dielectric response", "method": {"name": "r²SCAN perturbation theory for the field, and r²SCAN+rVV10 finite displacements for the vibrations, at 0 K", "program": "dft", "known_error": "In our tests against measurements, in r²SCAN, electronic permittivities over 5, in transition metals' compounds, were typically 16% too high (12 crystals), and static ones under 20 in those compounds were 13% off (10, mostly measured at room temperature)."}, "notes": ["In our tests on crystals that have gaps under 1.5 eV and no Pb or Bi, the electronic permittivity was up to 40% off.", "The indices and the reflectance, at normal incidence, hold well below the gap and above the vibrations, and the polarisability is by Clausius and Mossotti's relation. A single permittivity is a mean over directions, and the single index and the reflectance follow from the mean electronic permittivity. The principal indices are listed lowest first, and the birefringence is their spread.", "Tensors have x along a and y in the plane of a and b, and a Born tensor is that of the atom at its site's listed position, with a row for each direction of the field.", "The listed frequencies are harmonic, at Γ and transverse, with each degenerate set given once. Stability away from Γ wasn't calculated.", "The values leave out spin–orbit coupling.", "The remaining notes are on the crystal's structure and ground state.", "Without spin–orbit coupling, a narrow gap in r²SCAN+rVV10 of a compound of Sb, Te, Hg or Tl can be too wide as well as too narrow.", "With spin–orbit coupling a gap in r²SCAN+rVV10 is usually too narrow, so it needn't be nearer the real one than the gap without."], "caution": "Some of these results are doubtful; see the notes after them.", "values": {"static_permittivity": 14.0, "electronic_permittivity": 13.0, "ionic_permittivity": 0.97, "refractive_index": 3.61, "principal_refractive_indices": [2.28, 4.112, 4.112], "birefringence": 1.832, "reflectance_below_the_gap": 0.32, "electronic_polarisability_Å3_per_formula_unit": 16.2, "static_permittivity_tensor": [[18.3, 0, 0], [0, 18.3, 0], [0, 0, 5.26]], "electronic_permittivity_tensor": [[16.9, 0, 0], [0, 16.9, 0], [0, 0, 5.2]], "born_charges_e": [{"site": "Mo", "mean": -2.34, "tensor": [[-3.12, 0, 0], [0, -3.12, 0], [0, 0, -0.79]]}, {"site": "Te", "mean": 1.17, "tensor": [[1.56, 0, 0], [0, 1.56, 0], [0, 0, 0.39]]}], "infrared_active_frequencies_cm-1": [239, 292], "permittivity_that_each_adds": [0.94, 0.02], "other_optical_frequencies_cm-1": [118, 176], "highest_polar_longitudinal_frequency_cm-1": 294}, "measured": ["Measured on MoTe2 (2H, P63/mmc): electronic permittivity 20.3 (in the basal plane, infrared reflectivity).", "Measured on MoTe2 (2H, P63/mmc): electronic permittivity 8.4 (along c, from reflectance at 1.6 um, at liquid-nitrogen temperature).", "Measured on MoTe2 (P63/mmc): highest zone-centre phonon 290 cm⁻¹ (micro-Raman).", "Measured on MoTe2 (2H, P63/mmc): refractive index 4.84 (at 1550 nm, in the basal plane, spectroscopic ellipsometry).", "Measured on MoTe2 (P63/mmc): size of the birefringence 1.54 (roughly, negative, for light of 1,550 nm, by spectroscopic ellipsometry, on exfoliated multilayer flakes).", "Measured on MoTe2 (2H, P63/mmc): static permittivity 22.3 (in the basal plane, infrared reflectivity)."], "structure": {"cell": {"a": 3.537, "c": 7.83}, "sites": [["Mo", "1a", 0, 0, 0], ["Te", "2h", "1/3", "2/3", 0.2294]], "relaxed_in": "r²SCAN+rVV10", "starting_structure": "a calculated one from the Alexandria database"}, "ground_state": {"method": "r²SCAN+rVV10", "program": "dft", "energy_above_hull_meV_per_atom": 34, "magnetic_order": "none"}, "notes_on_the_results": {"notes": ["The least direct gap is only 1.16 eV in r²SCAN+rVV10, whose gaps are usually too narrow, so the electronic permittivity and the figures that grow with it may be too large. In our tests r²SCAN's ε∞ was 7% above measurement in GaAs, but 29% in Cu₂O, whose band edge has d states.", "Of the 0.97 that the ions add to the mean permittivity, 0.94 comes from the vibration at 239 cm⁻¹ (kinetic energy 73% Mo and 27% Te). The polar vibrations' mean frequency, weighted by what each adds and taken over inverse squares, is 240 cm⁻¹.", "The lowest optical vibration's kinetic energy is 100% Te, and the highest one's 73% Mo and 27% Te.", "In this method a strain lowers the structure's energy, so it is mechanically unstable, and these values are for it undistorted.", "The remaining notes are on the crystal's structure and ground state.", "The crystal lies 34 meV per atom above another structure of this formula, a measured one (COD 9009147) in space group P6_3/mmc."]}, "run_times": {"this_property": ["r²SCAN+rVV10 finite-difference Γ-point phonons with their ground state (3 atoms, 324 k-points): 64 s on 4 vCPUs (AMD EPYC).", "r²SCAN DFPT permittivity and Born charges with their ground state (3 atoms, 324 k-points, further k-points of its own for the field's response): 28 s on 4 vCPUs (AMD EPYC).", "Together these used 6.1 vCPU-minutes."]}}